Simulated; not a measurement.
{"formula": "Sc4MnRu5", "space_group": "P4/mmm", "property": "relaxed structure and formation energy", "method": {"name": "r²SCAN", "program": "dft", "known_error": "On magnetic metals in our tests, it missed measured formation enthalpies by 0.08 eV per atom and volumes by 2% on average. Its competing phases and elements may have used any of our builds. Put on one zero, their energies agreed within 0.13 meV per atom in nine of ten, but about one magnetic run in fifty ended in another state."}, "notes": ["A learned potential took the relaxation's first steps, and DFT finished it. No distortion of lower symmetry was looked for, except any that an order of spins or orbitals brings, so the crystal may be unstable against one.", "The hull is built from a list of measured and predicted phases of these elements, in the same method. Most of those were relaxed by a learned potential and then loosely by DFT, which in a few left the potential's cell as it was.", "In our tests the cohesive energies of 22 transition metals missed by 0.4 eV per atom on average, and a compound carries its elements' errors in proportion.", "The states at the Fermi level are averaged over about 0.1 eV.", "A label such as Sc1 counts that element's sites, in the structure's order.", "The formation energy is relative to hcp Sc (ferromagnetic in r²SCAN, unlike the real metal; the moments lower that metal by about 40 meV per Sc atom), antiferromagnetic δ-Mn (lower in r²SCAN than its usual form) and hcp Ru.", "Our list of phases has no other structure of this formula, so none was compared.", "r²SCAN can give a metal moments that are too large, or that the real one lacks, and can choose the wrong order."], "structure": {"cell": {"a": 3.156, "c": 15.758}, "sites": [["Sc", "2g", 0, 0, 0.1951], ["Sc", "2g", 0, 0, 0.3982], ["Mn", "1a", 0, 0, 0], ["Ru", "1d", 0.5, 0.5, 0.5], ["Ru", "2h", 0.5, 0.5, 0.0881], ["Ru", "2h", 0.5, 0.5, 0.2948]], "relaxed_in": "r²SCAN", "before_relaxation": {"source": "a calculated one from the Alexandria database", "space_group": "P4/mmm", "cell": {"a": 3.168, "c": 15.84}, "sites": [["Sc", "2g", 0, 0, 0.1957], ["Sc", "2g", 0, 0, 0.3979], ["Mn", "1a", 0, 0, 0], ["Ru", "1d", 0.5, 0.5, 0.5], ["Ru", "2h", 0.5, 0.5, 0.0877], ["Ru", "2h", 0.5, 0.5, 0.2941]]}}, "values": {"formation_energy_eV_per_atom": -0.452, "energy_above_hull_meV_per_atom": 22, "cohesive_energy_eV_per_atom": 5.53, "band_gap_eV": 0.0, "states_at_fermi_level_per_eV_per_atom": 0.6, "unenhanced_sommerfeld_coefficient_mJ_per_K2_per_mol_of_atoms": 1.41, "density_g_per_cm3": 7.83, "volume_Å3_per_atom": 15.7, "magnetic_order": "antiferromagnetic", "kind_of_order_is_decided_in_this_method": true, "net_moment_μB_per_formula_unit": 0.0, "dimensions_of_bonding": 3, "is_polar": false, "nearest_neighbours_Å": {"Mn–Ru": 2.63, "Sc–Ru": 2.73}, "neighbours": {"Sc1": "8 Ru (4 at 2.73 and 4 at 2.80 Å), 1 Mn at 3.08 Å and 5 Sc (4 at 3.16 and 1 at 3.20 Å)", "Sc2": "8 Ru (4 at 2.75 and 4 at 2.76 Å) and 6 Sc (4 at 3.16, 1 at 3.20 and 1 at 3.21 Å)", "Mn": "8 Ru at 2.63 Å and 2 Sc at 3.08 Å", "Ru1": "8 Sc at 2.75 Å and 6 Ru (4 at 3.16 and 2 at 3.23 Å)", "Ru2": "4 Mn at 2.63 Å, 5 Ru (1 at 2.78 and 4 at 3.16 Å) and 4 Sc at 2.80 Å", "Ru3": "8 Sc (4 at 2.73 and 4 at 2.76 Å) and 6 Ru (4 at 3.16, 1 at 3.23 and 1 at 3.26 Å)"}, "shortest_distances_of_other_pairs_Å": {"Mn–Mn": 3.16}, "lowest_mixture_of_other_formulas": [{"formula": "ScRu", "space_group": "Pm-3m", "share_of_atoms": 0.667, "formation_energy_eV_per_atom": -0.559, "structure_is_from": "the Materials Project"}, {"formula": "ScRu2", "space_group": "P6_3/mmc", "share_of_atoms": 0.2, "formation_energy_eV_per_atom": -0.404, "structure_is_from": "the Materials Project"}, {"formula": "Mn3Ru", "space_group": "P4/mmm", "share_of_atoms": 0.133, "formation_energy_eV_per_atom": -0.151, "structure_is_from": "our own calculations"}], "energy_above_that_mixture_meV_per_atom": 22}, "run_times": {"relaxation_and_ground_state": ["The learned potential PET-OMat, first guess at the structure, which DFT may not use (10 atoms): 8 s on 4 vCPUs (AMD EPYC).", "r²SCAN single point, 2 runs (10 atoms, spin-polarised): 18 s (50 k-points) and 42 s (324 k-points, light settings) on 4 vCPUs (AMD EPYC).", "r²SCAN relaxation, 3 runs (spin-polarised): from 18 s (10 atoms, 288 k-points, 6 steps) to 58 s (20 atoms, 312 k-points, 4 steps) on 16 vCPUs (AMD EPYC), summing to 1.8 min.", "r²SCAN single point, 4 runs (10 atoms, spin-polarised, light settings): from 17 s (324 k-points) to 30 s (512 k-points) on 4 vCPUs (AMD EPYC), summing to 90 s.", "r²SCAN single point, 9 runs (spin-polarised): from 12 s (10 atoms, 576 k-points) to 77 s (40 atoms, 128 k-points, light settings) on 16 vCPUs (AMD EPYC), summing to 3.8 min.", "r²SCAN single point with band energies (20 atoms, 312 k-points, bands at 158 k-points, spin-polarised): 71 s on 16 vCPUs (AMD EPYC).", "Together these used 2.0 vCPU-hours."]}}